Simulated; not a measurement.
{"formula": "Bi", "space_group": "Pm-3m", "property": "orbital make-up of the electronic states", "method": {"name": "r²SCAN+rVV10, with Löwdin's projections of the states", "program": "our DFT code", "known_error": "In our tests on 61 crystals, our DFT code and VASP agreed within 0.05 eV on a centre and 1 point on a share nine times in ten, but another choice of orbitals often changes a share by 10 to 60% of itself, and typically moves a centre by 0.1 eV, or by 0.3 for an early metal's d and 0.7 for a metal's p."}, "notes": ["Our DFT code projects the states on free atoms' orbitals, made orthogonal by Löwdin's method, and our own script averages over energy, so counts and shares are approximate.", "A shell's centre is the mean energy of the middle 80% of its filled states, over all its element's atoms, and its marks are the means around their 10% and 90% points. Its count includes its share of the bonds, so a formally empty shell has one too.", "Energies are from the valence-band top, and states are counted down to −17 eV. A shell may have gaps between its marks, so its centre is a mean and needn't be a level. Weight in a distant band can pull a mark far out, and the centre too.", "The shares of the highest filled and the lowest empty state are means over any states that are degenerate with them. Those within 0.3 eV can differ, since a flatter band nearby can outweigh that state.", "The rest of the states lies in shells that aren't named, such as most elements' outer s, or in no orbital, as between the atoms.", "These states are calculated without spin–orbit coupling, which would split Bi 6p, and could mix or swap the make-up of the band edges.", "The remaining notes are on the crystal's structure and ground state.", "A measured crystal that otherwise matches it is reported with a distortion to a lower symmetry, which the calculated one lacks.", "Without spin–orbit coupling, the gap in r²SCAN+rVV10 of a compound of Pb, Bi or Po can be far wider than the real one, as it is in PbTe and Bi₂Te₃.", "r²SCAN+rVV10 can choose the wrong magnetic order, or give one to a crystal that really has none."], "caution": "The crystal's structure or ground state is in some doubt; see the notes after the results.", "structure": {"cell": {"a": 3.241}, "sites": [["Bi", "1a", 0, 0, 0]], "relaxed_in": "r²SCAN+rVV10", "starting_structure": "a calculated one from the Materials Project"}, "values": {"filled_shells": {"Bi 6s": {"electrons_per_atom": 1.9, "centre_eV": -10.83, "lower_mark_eV": -12.7, "upper_mark_eV": -6.4}, "Bi 6p": {"electrons_per_atom": 3.1, "centre_eV": -2.63, "lower_mark_eV": -7.2, "upper_mark_eV": -0.8}}, "shares_within_0.3_eV_of_the_valence_band_top_percent": {"Bi 6p": 90, "Bi 6s": 9, "the rest": 2}, "shares_within_0.3_eV_of_the_conduction_band_bottom_percent": {"Bi 6p": 90, "Bi 6s": 7, "the rest": 2}, "shares_of_the_highest_filled_state_percent": {"Bi 6p": 91, "Bi 6s": 8, "the rest": 1}, "shares_of_the_lowest_empty_state_percent": {"Bi 6p": 80, "Bi 6s": 18, "the rest": 3}}, "ground_state": {"method": "r²SCAN+rVV10", "program": "our DFT code", "energy_above_hull_meV_per_atom": 48, "magnetic_order": "antiferromagnetic"}, "notes_on_the_results": {"notes": ["The remaining notes are on the crystal's structure and ground state.", "The crystal's relaxation began in space group P2_1/m with 4 atoms in the primitive cell, and ended within 0.03 Å of the higher symmetry of space group Pm-3m.", "Another structure of this formula, a measured one (COD 9009658) in space group R-3m, lies 48 meV per atom below the crystal."]}, "run_times": {"this_property": ["Our DFT code, r²SCAN+rVV10 single point with density of states (4 atoms, 245 k-points, 1,296-point k-mesh for the density of states, spin-polarised): 31 s on 16 vCPUs (AMD EPYC)."]}}